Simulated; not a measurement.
{"formula": "Zn2SnSe4", "space_group": "I-42m", "property": "phonon spectrum", "method": {"name": "harmonic phonons by finite displacements in r²SCAN+rVV10", "program": "The DFT code for the forces and phonopy 4.13 for the interpolation, with our own scripts for the force constants and sums", "known_error": "In our tests of r²SCAN on insulators without moments, the highest optical frequency at Γ, without any longitudinal shift, was typically 1.3% from the measured one (91 crystals) and the entropy at 298 K 1.2% (62), with nine in ten within about 6 and 4%, but one soft polar mode was 30% too low."}, "notes": ["The force constants are from frozen waves at 4 distinct wavevectors, on a superlattice that is at least 11 Å across.", "The LO–TO splitting is from Born charges and ε∞ found by perturbation theory with r²SCAN.", "The optical frequencies at Γ are without the shift of the longitudinal modes.", "The sums over the modes are given whether or not the crystal survives to each temperature, and leave out anharmonicity and thermal expansion.", "An instability between the calculated wavevectors could be missed, as could a weak one to a uniform strain.", "The Debye temperature is that of a Debye spectrum with the same mean frequency, and can lie far from the usual one, which rests on the sound waves.", "The dispersion's lines are in the reciprocal axes of the conventional cell, and run from Γ up to the wave that doubles the primitive cell. A point with * is interpolated, which is least sure for the lowest branches, and can make a real mode imaginary. At ζ = 0 the longitudinal modes have their shift for that direction.", "Wavevectors q are in the reciprocal axes of the conventional cell.", "The values leave out spin–orbit coupling.", "The remaining notes are on the crystal's structure and ground state.", "The gap in r²SCAN+rVV10 is typically 20 to 30% too narrow, by our tests.", "With spin–orbit coupling a gap in r²SCAN+rVV10 is usually too narrow, so it needn't be nearer the real one than the gap without."], "values": {"has_imaginary_modes": false, "highest_frequency_cm-1": 250, "optical_frequencies_at_gamma_cm-1": [73, 73, 85, 88, 88, 114, 139, 177, 194, 194, 199, 203, 203, 203, 222, 223, 236, 236], "highest_longitudinal_frequency_at_gamma_cm-1": 250, "frequencies_at_zone_boundary_cm-1": {"q = (1/2, 1/2, 0)": [38, 51, 54, 58, 60, 73, 83, 93, 117, 152, 174, 185, 193, 200, 204, 207, 210, 220, 229, 241, 241], "q = (1/2, 0, 1/2)": [43, 56, 68, 72, 77, 80, 84, 93, 105, 146, 148, 185, 194, 201, 204, 209, 216, 222, 227, 241, 248], "q = (0, 0, 1)": [57, 57, 59, 59, 71, 78, 78, 87, 92, 129, 184, 192, 193, 193, 207, 207, 209, 231, 239, 243, 243]}, "dispersion_cm-1": {"(ζ, 0, 0)": {"ζ = 0": [0, 0, 0, 73, 74, 85, 88, 89, 114, 139, 177, 194, 194, 199, 203, 203, 221, 222, 223, 236, 250], "ζ = 1/4*": [33, 37, 44, 73, 74, 81, 85, 90, 111, 137, 168, 190, 198, 198, 201, 204, 221, 223, 224, 238, 248], "ζ = 1/2*": [51, 54, 59, 69, 82, 84, 87, 87, 104, 145, 150, 185, 194, 203, 204, 206, 218, 222, 226, 241, 247], "ζ = 3/4*": [57, 57, 61, 70, 73, 78, 82, 89, 95, 134, 170, 183, 193, 205, 206, 208, 214, 223, 234, 242, 245], "ζ = 1": [57, 57, 59, 59, 71, 78, 78, 87, 92, 129, 184, 192, 193, 193, 207, 207, 209, 231, 239, 243, 243]}, "(ζ, ζ, 0)": {"ζ = 0": [0, 0, 0, 73, 74, 85, 88, 89, 114, 139, 177, 194, 194, 199, 203, 203, 221, 222, 223, 236, 250], "ζ = 1/8*": [19, 27, 36, 72, 78, 78, 86, 90, 113, 138, 173, 191, 196, 200, 202, 204, 221, 222, 223, 237, 249], "ζ = 1/4*": [35, 52, 59, 64, 71, 76, 85, 88, 112, 140, 168, 188, 197, 199, 204, 205, 218, 222, 225, 239, 246], "ζ = 3/8*": [40, 56, 58, 62, 63, 76, 77, 92, 114, 148, 170, 186, 194, 200, 204, 209, 212, 220, 228, 241, 242], "ζ = 1/2": [38, 51, 54, 58, 60, 73, 83, 93, 117, 152, 174, 185, 193, 200, 204, 207, 210, 220, 229, 241, 241]}, "(0, 0, ζ)": {"ζ = 0": [0, 0, 0, 73, 73, 85, 88, 88, 120, 139, 177, 194, 194, 199, 203, 203, 212, 222, 236, 236, 245], "ζ = 1/4*": [18, 18, 27, 72, 72, 83, 87, 87, 116, 139, 179, 194, 194, 194, 204, 204, 217, 221, 237, 237, 245], "ζ = 1/2*": [35, 35, 52, 69, 69, 78, 83, 83, 109, 137, 183, 188, 193, 193, 206, 206, 217, 224, 239, 239, 243], "ζ = 3/4*": [48, 48, 64, 64, 73, 74, 79, 79, 100, 132, 185, 189, 193, 193, 207, 207, 212, 229, 241, 242, 242], "ζ = 1": [57, 57, 59, 59, 71, 78, 78, 87, 92, 129, 184, 192, 193, 193, 207, 207, 209, 231, 239, 243, 243]}}, "density_of_states": {"bin_width_cm-1": 20, "percent_of_modes": [0, 2, 9, 17, 10, 4, 2, 5, 3, 11, 20, 9, 8]}, "mean_frequency_cm-1": 148, "mean_frequency_by_element_cm-1": {"Zn": 145, "Sn": 145, "Se": 150}, "debye_temperature_of_the_mean_frequency_K": 283, "widest_gap_cm-1": 7, "branch_groups": [{"branches": 9, "range_cm-1": [0, 122], "kinetic_energy_percent": {"Se": 53, "Zn": 29, "Sn": 18}}, {"branches": 12, "range_cm-1": [129, 250], "kinetic_energy_percent": {"Se": 60, "Zn": 28, "Sn": 12}}], "zero_point_energy_meV_per_atom": 27.5, "vibrational_free_energy_meV_per_atom": {"50 K": 27, "100 K": 21, "200 K": -1, "298 K": -35, "600 K": -183, "1000 K": -437}, "vibrational_entropy_J_per_K_mol_atoms": {"50 K": 5.5, "100 K": 14.5, "200 K": 28.4, "298 K": 37.7, "600 K": 54.6, "1000 K": 67.3}, "isochoric_heat_capacity_J_per_K_mol_atoms": {"50 K": 9.1, "100 K": 17.0, "200 K": 22.4, "298 K": 23.7, "600 K": 24.6, "1000 K": 24.8}, "isochoric_specific_heat_at_298_K_J_per_g_K": 0.294, "mean_on_site_force_constant_N_per_m": {"Zn": 99, "Sn": 196, "Se": 126}, "rms_displacement_along_one_axis_at_298_K_Å": {"Zn": 0.117, "Sn": 0.103, "Se": 0.105}, "rms_displacement_along_one_axis_at_0_K_Å": {"Zn": 0.049, "Sn": 0.039, "Se": 0.044}, "rms_displacement_by_axis_at_298_K_Å": {"Zn": {"c": 0.118, "perpendicular to c": 0.116}, "Sn": {"c": 0.092, "perpendicular to c": 0.108}, "Se": {"c": 0.107, "perpendicular to c": 0.105}}}, "structure": {"cell": {"a": 5.627, "c": 11.143}, "sites": [["Zn", "4d", 0, 0.5, 0.25], ["Sn", "2a", 0, 0, 0], ["Se", "8i", 0.229, 0.229, 0.378]], "relaxed_in": "r²SCAN+rVV10", "starting_structure": "a calculated one, made by putting other elements into a structure from the Materials Project or the Crystallography Open Database and relaxing it with the learned potential PET-OMat"}, "ground_state": {"method": "r²SCAN+rVV10", "program": "dft", "energy_above_hull_meV_per_atom": 25, "magnetic_order": "none"}, "notes_on_the_results": {"notes": ["The zone's boundary is listed only where a wave doubles the cell. The softest mode there has 48% of its kinetic energy on Se, 29% on Sn and 23% on Zn."]}, "run_times": {"this_property": ["r²SCAN+rVV10 single point, 9 runs (7 atoms, 128 k-points): 13 to 21 s each on 4 vCPUs (AMD EPYC), summing to 2.8 min.", "r²SCAN+rVV10 single point, 21 runs (14 atoms, 64 k-points): 11 to 20 s each on 16 vCPUs, summing to 5.2 min.", "r²SCAN DFPT permittivity and Born charges with their ground state (7 atoms, 147 k-points, further k-points of its own for the field's response): 22 s on 16 vCPUs (AMD EPYC).", "phonopy, phonon spectrum and thermal properties from given force constants (7 atoms): 2 s on 4 vCPUs (AMD EPYC).", "phonopy, phonon density of states from given force constants (7 atoms): 2 s on 4 vCPUs (AMD EPYC).", "phonopy, phonon dispersion from given force constants (7 atoms): 2 s on 4 vCPUs (AMD EPYC).", "Together these used 1.7 vCPU-hours."]}}